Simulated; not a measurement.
{"formula": "Na6Ge2S7", "space_group": "C2/c", "property": "Bader charges", "method": {"name": "r²SCAN, with Bader's analysis of the density", "program": "our DFT code", "known_error": "In our tests on over 100 crystals, our DFT code's and VASP's mean charges of an element differed by 0.01 e in the median, and by about 0.3 e at most, in perchlorates, where our DFT code's match a calculation with all the electrons."}, "notes": ["Sites are numbered by element in the order of the structure's list, and are given only where an element's atoms differ by 0.05 e or more.", "A Bader charge is not an oxidation state: in a salt it's usually smaller, and in an alloy it also counts how the atoms share the space.", "Our own script averages the atoms' charges, and gives any maximum of the density on a bond between two like atoms of a non-metal or metalloid to those atoms.", "The remaining notes are on the crystal's structure and ground state.", "The gap in r²SCAN is typically 20 to 30% too narrow, by our tests."], "structure": {"cell": {"a": 9.084, "b": 10.458, "c": 15.064, "beta": 105}, "sites": [["Na", "4a", 0, 0, 0], ["Na", "4e", 0, 0.078, 0.25], ["Na", "8f", 0.1156, 0.3541, 0.5743], ["Na", "8f", 0.2287, 0.222, 0.8616], ["Ge", "8f", 0.1569, 0.4183, 0.3612], ["S", "4e", 0, 0.5379, 0.25], ["S", "8f", 0.0519, 0.2423, 0.3947], ["S", "8f", 0.1318, 0.1248, 0.679], ["S", "8f", 0.1969, 0.4372, 0.9727]], "relaxed_in": "r²SCAN", "starting_structure": "a measured one from the Crystallography Open Database"}, "values": {"mean_charges_e": {"Na": 0.87, "Ge": 1.43, "S": -1.15}, "charges_of_unlike_sites_e": {"S1": -0.95, "S2": -1.17, "S3": -1.18, "S4": -1.2}, "mean_basin_volumes_Å3": {"Na": 10.2, "Ge": 12.8, "S": 36.9}}, "ground_state": {"method": "r²SCAN", "program": "our DFT code", "energy_above_hull_meV_per_atom": 0, "magnetic_order": "none"}, "run_times": {"this_property": ["Our DFT code, r²SCAN single point with Bader charges (30 atoms, 72 k-points): 16 s on 16 vCPUs (AMD EPYC)."]}}